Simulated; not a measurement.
{"title": "Selective deposition: Hf(NMe₂)₄ [tetrakis(dimethylamido)hafnium] on a layer of the inhibitor SiMe₂(C₂H₄CF₃)(NMe₂) [(dimethylamino)dimethyl(3,3,3-trifluoropropyl)silane] on amorphous HfO₂ with 6.7 OH per nm²", "layer": {"each_molecule_binds_by": "SiMe₂(C₂H₄CF₃)(NMe₂) + H* → SiC₅H₁₀F₃* + C₂H₇N", "molecules_in_the_full_cell": 2, "molecules_per_nm2": 1.7, "note": "The layer is taken as given here, whether or not it would form and last at a process's temperature."}, "notation": "A star marks what is bound to the surface, and an inhibitor's group is written as its formula in square brackets.", "series": [{"series": "Selective deposition: Hf(NMe₂)₄ [tetrakis(dimethylamido)hafnium] on a layer of SiMe₂(C₂H₄CF₃)(NMe₂) [(dimethylamino)dimethyl(3,3,3-trifluoropropyl)silane] on each surface", "what_changes": "the surface"}, {"series": "Selective deposition: each precursor on a layer of SiMe₂(C₂H₄CF₃)(NMe₂) [(dimethylamino)dimethyl(3,3,3-trifluoropropyl)silane] on amorphous HfO₂ with 6.7 OH per nm²", "what_changes": "the precursor"}, {"series": "Selective deposition: Hf(NMe₂)₄ [tetrakis(dimethylamido)hafnium] on a layer of each inhibitor on amorphous HfO₂ with 6.7 OH per nm²", "what_changes": "the inhibitor"}], "method": {"slab": "The slab was cut from a glass that the learned potential PET-MAD-S 1.6 quenched from the melt, and that r²SCAN+rVV10 relaxed to zero stress. Its lower part is held, and carries three split water molecules. That potential placed the water, and annealed the slab, and r²SCAN+rVV10 then chose among several forms. Learned potentials proposed the layer's packing. For this record DFT relaxed all but the 49 held atoms of the slab's 141 (Hf₂₈Si₂C₁₀H₃₂O₆₃F₆), in a periodic cell of 11.05 by 10.82 Å at 92° (1.19 nm²) that is 32.5 Å high. Those atoms and that height are the full layer's.", "dft": "Plane-wave PAW DFT, with a cutoff of 570 eV (around which the plane waves fade out), the Γ point alone, Gaussian smearing of 0.01 eV and a dipole correction. Each gas is one molecule in a box, at the same cutoff. Structures were converged on r²SCAN+rVV10's own forces, to 0.05 eV/Å, or at worst 0.1, unless a doubt says otherwise, by our optimiser, in which a learned potential only chooses the next point. Each energy is then a single point with a search for lower electronic states, magnetic ones included. The values in HSE06-D3(BJ), optB88-vdW, rev-vdW-DF2 and ωB97M-V are such single points on r²SCAN+rVV10's structures, and not those methods' own minima or saddles.", "search": "The structures were proposed by the potential PET-MAD (PET-MAD-S 1.6, learned from r²SCAN without spin), with D3(BJ) added. For binding, the whole precursor was dropped on the layer from up to 32 starts, and the lowest were briefly annealed with the layer. A reaction's own start counts as bound too, unless the potential's way in to it has a hump that would hinder it. A lower start behind such a hump is noted, or listed as a reaction if it binds by over 1.8 eV. Each search's energies count from the lowest, in DFT, of a few forms of the layer alone, among them any lower one that it had itself made. These reactions were searched, unless a note says otherwise: the sort that is fastest on the clean face and up to two others, at the roomiest places that the layer leaves, and the likeliest of a few sorts of attack on the inhibitor. For each, the precursor was lowered into the layer from up to 32 starts, held with its bonds half made, and annealed. The lowest structures were climbed to saddles, or scanned along those bonds. Where the top was low, the precursor was also drawn back out by stages, to look for a higher point on its way in. DFT then converged the best path's top and its products, but didn't follow the path between them. A saddle has a negative curvature in DFT along the reacting bonds, and may have soft unstable motions besides. Where none was reached, the top is a structure that springs held, without the springs' energy, which can lie above or below the true saddle. Where the way in has a top too, the values are for the one whose free energy at 500 K is estimated to be higher, and each rate takes whichever is higher by its own method and temperature. A second learned potential also annealed some of the best structures, and its structure is used where DFT found that clearly lower. A lower pose or path, or another reaction altogether, may exist.", "states": "All of these are r²SCAN+rVV10's, unless a key names another method. An atom's number is its place in the cell, and a bonded neighbour is any atom within about 1.3 times the sum of the covalent radii, which at a saddle can be a mere contact. Energies count from the surface before the step, with any arriving gas far away. A slab's gap and edges are those of the whole thin slab at its k-points, surface states and underside included, so they aren't the material's own. The dipole is the whole cell's, and is positive where its positive end is on top. The room above a site is the mean distance to the inhibitors' nearest heavy atom from points 1.5, 3 and 4.5 Å above it, each counted up to 6 Å. Positions are those of the precursor and the atoms that hold it, with the vacuum along +z.", "rates": "Rates are by transition-state theory, from each named method's energies on r²SCAN+rVV10's structures, with a value for each temperature. The spread is the range of the methods' logarithms. rev-vdW-DF2 and optB88-vdW are close kin, so their agreement shows little. Gases are ideal, with their translation, rigid rotation, symmetry number and spin. Calculated vibrations are r²SCAN+rVV10's harmonic ones, of the whole molecule and of the surface's light atoms that it engages. A small imaginary one counts as real, and any under 50 cm⁻¹ is raised to that. Estimated vibrations come from a rule of ours, which turns a gas's rigid motions into soft vibrations and is fitted to calculated ones, so their prefactors are only typical ones. On 919 calculated states, most of them outside that fit, it misses the free energy's thermal part by 12% on average (about 13-fold in a rate at 280 °C), and by far more with bulky ligands, so it's shifted to match a like calculated state where there is one. For a bulky precursor that is bonded or reacting on an insulator's layer, that shift instead comes from fits of ours to how tightly its structure is held, made on about 4,000 calculated states. With each face left out in turn, they miss those states' thermal part by 5% on average (about threefold in a rate at 250 °C). They're less sure in the most crowded states, and at a top that is no saddle. Every site is taken to cover 0.2 nm², to match the calculated one, to ignore its neighbours and to trap each molecule that strikes it while it's empty. Desorption follows from that by detailed balance. “At once” marks a constant over kT/h, about 10¹³ s⁻¹, where this theory fails and no spread is given. A reaction's rate is how fast an unreacted site is converted for good, if that were its only reaction. A product can fall back until its by-product leaves, or until a further step uses it up, which is assumed to take a second. Only the time that a site spends unreacted is counted, so a rate can exceed that step's. The rate includes the wait for a molecule, so it can't exceed the collisions, and methods that all reach that limit may still differ on the barrier. Tunnelling, other conformers and a weakly bound molecule's free gliding are left out, so the spread isn't the whole error. These are single steps on an ideal face, and not rates of growth."}, "known_errors": ["This method's transition states missed our check against measurements: r²SCAN+rVV10 put 18 of 19, mostly of small molecules on silicon and metals, lower against the gas than experiments do, and was off by 0.38 eV on average (76% of their mean size, or 3.7 decades in a rate at 250 °C), and rev-vdW-DF2 by 0.30 eV (59%). A second check judged r²SCAN+rVV10's mean errors by pass marks that we fixed beforehand. Its measurements are mostly of small molecules, and its desorptions mostly of weakly bound ones, near 200 K. The 55 free-energy barriers to desorption from metals were 22% off, mostly too high, which passes, but is no better than guessing one value for all (rev-vdW-DF2 was 30% off, mostly too low, and misses). Without Au and Ag r²SCAN+rVV10's error is 32%, which would miss. The 31 on bare oxides and graphite were 18% off, which passes (rev-vdW-DF2 was 29% off, and misses). The 20 prefactors of desorption were 1.5 decades off, mostly too high, which only just passes, but is no better than guessing one value for all. The 16 free-energy barriers to a first reaction on metals were 26% off, mostly too low, which misses (rev-vdW-DF2 was 26% off, mostly too low, and misses). The 14 free-energy barriers to a layer's decomposition on metals were 51% off, mostly too high, which misses, and is no better than guessing one value for all (rev-vdW-DF2 was 50% off, and misses). The worst was four times too high, in a perfect layer that left its fragments no free site, and 3 more layers gave no value. The 10 chances that a precursor reacts at a collision were 4.2 decades off, too high in 8, which misses, and is no better than guessing one value for all (rev-vdW-DF2 was 4.0 decades off, too high in 8, and misses). About half of those references are our estimates from the dose that saturates a face, whereas the calculation is for its best site. The 12 chances that H₂ or CH₄ reacts at a collision with a metal were 1.6 decades off, too high in 12, which passes (rev-vdW-DF2 was 1.0 decades off, too high in 10, and passes). The 43 full layers' densities were 27% off, which misses. On metals the outcome was right for 42 of 43 molecules that react on heating, and 18 of 27 that leave whole, which misses. Another 5 of its slowest cases hadn't ended. No rate was checked for a precursor of Mo, Ru or Hf, on a native oxide, or for any precursor on a layer.", "The layer is one packing in a small periodic cell, on an ideal slab, and a missing molecule repeats in every cell. A real layer has a range of gaps, and boundaries and dirt, and can spread aside to make room. A co-reactant can also change it, as by hydrolysing a silane's remaining ligands. So these numbers don't say whether a real film grows. No barrier in a layer has been checked against a measurement.", "Forty cases on layers were searched again, from another seed and with twice the effort. In r²SCAN+rVV10, 76 bound states moved by 0.06 eV on average (5% of the binding), and three were lower by 0.2 to 0.9 eV. 126 reactions' tops moved by 0.15 eV (13% of their mean distance from the gas's level): 12 were lower by 0.2 to 1.3 eV, and 14 higher by 0.2 to 1.0. So the fastest rate at 250 °C moved over a hundredfold on 17 of 75 faces. Both searches share their potentials and their rules for sites, and can miss the same path.", "Outside the rates, energies are electronic ones, extrapolated to no smearing, with no zero-point, thermal or entropy terms and no spin–orbit coupling. They hold for this slab and coverage, and the slab's size wasn't varied for this case.", "These are calculated steps on ideal slabs, and no forecast of whether or where a film grows, even where the methods agree. A rule that we built on such steps called 22 of 50 published cases of selective deposition rightly (44%), where always saying “no selectivity” gets 25."], "doubts": ["This is one patch of 1.2 nm² of one glass, whose sites differ from each other and from other patches'."], "on_the_full_layer": {"the_layer_alone": {"room_above_the_roomiest_site_Å": 3.0, "gap_eV": {"r²SCAN+rVV10": 4.33, "HSE06-D3(BJ)": 5.44}, "band_edges_from_the_vacuum_eV": {"r²SCAN+rVV10": {"highest_filled": -5.73, "lowest_empty": -1.41}, "HSE06-D3(BJ)": {"highest_filled": -6.44, "lowest_empty": -0.99}}, "dipole_e_Å": 0.44}, "binding": {"value": {"quantity": "adsorption energy of the whole precursor, which is negative where it binds", "eV": {"r²SCAN+rVV10": -0.8, "HSE06-D3(BJ)": -0.85, "optB88-vdW": -1.05, "rev-vdW-DF2": -0.65, "ωB97M-V": -0.9}, "agreement": "The slab's 5 methods with dispersion agree on the sign, and span 0.40 eV, or 50% of r²SCAN+rVV10's value."}, "held_by": "no bond or hydrogen bond, going by distances", "shortest_distances_Å": {"its H to an inhibitor's H": 2.17}, "height_of_its_Hf_above_the_undisturbed_layer's_highest_heavy_atom_Å": 1.2, "bader_charge_of_the_bound_molecule_e": 0.03}, "reactions": [{"sort": "exchange of its NMe₂ with the face's O–H", "equation": "O–H* + Hf(NMe₂)₄ → O–Hf(NMe₂)₃* + HNMe₂"}, {"sort": "a reaction in which the face's O–H bond parts", "equation": "Hf(NMe₂)₄ → HfC₈H₂₄N₄(H)*, with what it took from the face in brackets", "outcome": "DFT converged a saddle, which in the learned potential leads from the whole precursor to the products. On the way in between the inhibitors, the potential found no hump that lay above both its own top of the reaction and a level 1.1 eV under the gas.", "doubts": ["Some of these results are doubtful; see the notes after them."], "values": [{"quantity": "energy of the saddle, from the layer and the gas apart", "eV": {"r²SCAN+rVV10": -0.19, "HSE06-D3(BJ)": -0.08, "optB88-vdW": -0.36, "rev-vdW-DF2": 0.03, "ωB97M-V": -0.13}, "agreement": "The slab's 5 methods with dispersion lie on both sides of zero, and span 0.39 eV, or 205% of r²SCAN+rVV10's value."}, {"quantity": "barrier, from the bound precursor to the saddle", "eV": {"r²SCAN+rVV10": 0.61, "HSE06-D3(BJ)": 0.76, "optB88-vdW": 0.68, "rev-vdW-DF2": 0.69, "ωB97M-V": 0.77}, "agreement": "The slab's 5 methods with dispersion span 0.16 eV, or 26% of r²SCAN+rVV10's value."}, {"quantity": "reaction energy with all the products on the surface, from the layer and the gas apart", "eV": {"r²SCAN+rVV10": -0.33, "HSE06-D3(BJ)": -0.25, "optB88-vdW": -0.56, "rev-vdW-DF2": -0.14, "ωB97M-V": -0.35}, "agreement": "The slab's 5 methods with dispersion agree on the sign, and span 0.42 eV, or 127% of r²SCAN+rVV10's value."}], "states": [{"state": "the reaction's top", "energy_eV": -0.19, "lengths_Å": {"N171–H95": 1.28, "O94–H95": 1.27}, "height_of_its_Hf_above_the_undisturbed_layer's_highest_heavy_atom_Å": 0.4, "other_changes_among_the_surface's_own_bonds": "O51–Hf55 parted", "bonded_neighbours_Å": {"O94": "Hf55 2.09, Hf84 2.10", "H95": "N171 1.28", "N171": "H95 1.28, C170 1.48, C172 1.48, Hf142 2.20"}, "bader_charges_e": {"O94": -1.32, "H95": 0.57, "N171": -1.18}, "gap_eV": {"r²SCAN+rVV10": 3.87, "HSE06-D3(BJ)": 4.64}, "dipole_e_Å": 1.26}, {"state": "the products on the surface", "energy_eV": -0.33, "lengths_Å": {"N171–H95": 1.05, "O94–H95": 1.82}, "height_of_its_Hf_above_the_undisturbed_layer's_highest_heavy_atom_Å": 0.6, "other_changes_among_the_surface's_own_bonds": "O51–Hf55 parted", "bonded_neighbours_Å": {"O94": "Hf55 2.03, Hf84 2.03", "H95": "N171 1.05", "N171": "H95 1.05, C172 1.49, C170 1.49, Hf142 2.23"}, "bader_charges_e": {"O94": -1.32, "H95": 0.51, "N171": -1.19}, "gap_eV": {"r²SCAN+rVV10": 3.12, "HSE06-D3(BJ)": 4.02}, "dipole_e_Å": 1.67}], "notes_on_the_results": {"doubts": ["Its product has a HfC₈H₂₅N₄ with no bond to the face or the layer. Whether that would stay wasn't calculated."]}}, {"sort": "an attack across the Si–O bond that anchors the inhibitor", "equation": "O–[C₅H₁₀F₃Si]* + Hf(NMe₂)₄ → O–Hf(NMe₂)₃* + [C₅H₁₀F₃Si]NMe₂", "outcome": "DFT converged a saddle. On the way in between the inhibitors, the potential found no hump that lay above both its own top of the reaction and a level 1.1 eV under the gas.", "doubts": ["Some of these results are doubtful; see the notes after them."], "values": [{"quantity": "energy of the saddle, from the layer and the gas apart", "eV": {"r²SCAN+rVV10": 0.5, "HSE06-D3(BJ)": 0.5, "optB88-vdW": 0.22, "rev-vdW-DF2": 0.57, "ωB97M-V": 0.38}, "agreement": "The slab's 5 methods with dispersion agree on the sign, and span 0.35 eV, or 70% of r²SCAN+rVV10's value."}, {"quantity": "barrier, from the bound precursor to the saddle", "eV": {"r²SCAN+rVV10": 1.3, "HSE06-D3(BJ)": 1.34, "optB88-vdW": 1.27, "rev-vdW-DF2": 1.23, "ωB97M-V": 1.28}, "agreement": "The slab's 5 methods with dispersion span 0.11 eV, or 8% of r²SCAN+rVV10's value."}, {"quantity": "reaction energy with all the products on the surface, from the layer and the gas apart", "eV": {"r²SCAN+rVV10": -0.72, "HSE06-D3(BJ)": -0.72, "optB88-vdW": -0.96, "rev-vdW-DF2": -0.54, "ωB97M-V": -0.91}, "agreement": "The slab's 5 methods with dispersion agree on the sign, and span 0.42 eV, or 58% of r²SCAN+rVV10's value."}, {"quantity": "reaction energy with its last product in the gas, from the layer and the gas apart", "eV": {"r²SCAN+rVV10": -0.25, "HSE06-D3(BJ)": -0.37, "optB88-vdW": -0.31, "rev-vdW-DF2": -0.3, "ωB97M-V": -0.22}, "agreement": "The slab's 5 methods with dispersion agree on the sign, and span 0.15 eV, or 60% of r²SCAN+rVV10's value."}], "states": [{"state": "the reaction's top", "energy_eV": 0.5, "lengths_Å": {"Si104–N144": 2.36, "Hf142–O102": 2.14, "Si104–O102": 1.81, "Hf142–N144": 2.15}, "height_of_its_Hf_above_the_undisturbed_layer's_highest_heavy_atom_Å": -0.4, "other_changes_among_the_surface's_own_bonds": "O51–Hf55 and O94–H95 parted", "bonded_neighbours_Å": {"O102": "Si104 1.81, Hf142 2.14, Hf55 2.41", "Si104": "O102 1.81, C109 1.89, C105 1.91, C118 1.95, N144 2.36", "Hf142": "N153 2.03, N162 2.07, N144 2.15, N171 2.31, O102 2.14", "N144": "C143 1.46, C145 1.47, Hf142 2.15, Si104 2.36"}, "bader_charges_e": {"O102": -1.53, "Si104": 2.93, "Hf142": 2.49, "N144": -1.28}, "gap_eV": {"r²SCAN+rVV10": 4.03, "HSE06-D3(BJ)": 4.98}, "dipole_e_Å": 0.68}, {"state": "the products on the surface", "energy_eV": -0.72, "lengths_Å": {"Si104–N144": 1.79, "Hf142–O102": 1.98, "Si104–O102": 3.59, "Hf142–N144": 2.68}, "height_of_its_Hf_above_the_undisturbed_layer's_highest_heavy_atom_Å": -0.7, "other_changes_among_the_surface's_own_bonds": "O51–Hf55 parted", "bonded_neighbours_Å": {"O102": "Hf142 1.98, Hf55 2.00", "Si104": "N144 1.79, C105 1.86, C109 1.86, C118 1.88", "Hf142": "O102 1.98, N153 2.05, N162 2.06, N171 2.14, N144 2.68", "N144": "C145 1.48, C143 1.49, Si104 1.79, Hf142 2.68"}, "bader_charges_e": {"O102": -1.32, "Si104": 2.99, "Hf142": 2.49, "N144": -1.48}, "gap_eV": {"r²SCAN+rVV10": 3.35, "HSE06-D3(BJ)": 4.36}, "dipole_e_Å": 0.57}, {"state": "the surface without what leaves", "energy_eV": -0.25, "lengths_Å": {"Hf142–O102": 1.96}, "height_of_its_Hf_above_the_undisturbed_layer's_highest_heavy_atom_Å": -1.3, "other_changes_among_the_surface's_own_bonds": "O51–Hf55 parted", "bonded_neighbours_Å": {"O102": "Hf142 1.96, Hf55 1.99", "Hf142": "O102 1.96, N162 2.01, N171 2.03, N153 2.06"}, "bader_charges_e": {"O102": -1.32, "Hf142": 2.44}, "gap_eV": {"r²SCAN+rVV10": 3.75, "HSE06-D3(BJ)": 4.71}, "dipole_e_Å": 0.62}], "notes_on_the_results": {"doubts": ["Its saddle wasn't followed down to the reactants and the products.", "Bonds that the equation doesn't show have changed in the reaction's top (H95–N171 formed), and its energy includes that."]}}], "not_searched": ["The clean face's reaction Hf(NMe₂)₄ → Hf(NMe₂)₃* + NMe₂* wasn't searched here."], "rates": {"celsius": [150, 250, 350], "gas_pressure_Pa": 10, "log10_collisions_with_a_site_per_second": [4.1, 4.1, 4.0], "the_whole_molecule": {"vibrations": "estimated", "entropy_of_adsorption_J_per_mol_K_at_250_C_and_1_bar": -215, "desorption": {"log10_prefactor_per_second_at_250_C": 19.1, "arrhenius_activation_energy_eV_at_250_C": {"r²SCAN+rVV10": 0.68, "optB88-vdW": 0.93, "HSE06-D3(BJ)": 0.73, "ωB97M-V": 0.79}, "log10_rate_constant_per_second": {"r²SCAN+rVV10": [10.9, 12.5, "at once"], "rev-vdW-DF2": [12.6, "at once", "at once"], "optB88-vdW": [7.9, 10.1, 11.5], "HSE06-D3(BJ)": [10.3, 12.0, "at once"], "ωB97M-V": [9.7, 11.5, 12.7], "spread": [4.7, null, null]}}, "log10_share_of_sites_taken_if_it_did_not_react": {"r²SCAN+rVV10": [-6.8, -8.4, -9.5], "rev-vdW-DF2": [-8.5, -9.8, -10.7], "optB88-vdW": [-3.8, -6.0, -7.5], "HSE06-D3(BJ)": [-6.2, -8.0, -9.1], "ωB97M-V": [-5.5, -7.4, -8.6], "spread": [4.7, 3.8, 3.2]}}, "reactions": [{"equation": "O–H* + Hf(NMe₂)₄ → O–Hf(NMe₂)₃* + HNMe₂"}, {"equation": "Hf(NMe₂)₄ → HfC₈H₂₄N₄(H)*, with what it took from the face in brackets", "note": "By r²SCAN+rVV10 at 150 °C its product mostly falls back, so its rate rests on the assumed further step, and would be higher if that is quicker.", "vibrations": "estimated", "over_its_transition_state_from_the_bound_molecule": {"log10_prefactor_per_second_at_250_C": 9.9, "log10_rate_constant_per_second": {"r²SCAN+rVV10": [3.3, 4.6, 5.4], "rev-vdW-DF2": [2.3, 3.8, 4.8], "optB88-vdW": [2.4, 3.8, 4.8], "HSE06-D3(BJ)": [1.5, 3.1, 4.2], "ωB97M-V": [1.3, 3.0, 4.1], "spread": [2.0, 1.6, 1.3]}}, "log10_rate_per_site_per_second_if_it_were_the_only_reaction": {"r²SCAN+rVV10": [-16.3, -16.7, -17.0], "rev-vdW-DF2": [-18.4, -18.5, -18.5], "optB88-vdW": [-13.4, -14.4, -15.1], "HSE06-D3(BJ)": [-17.2, -17.4, -17.6], "ωB97M-V": [-15.9, -16.4, -16.7], "spread": [5.0, 4.1, 3.4]}}, {"equation": "O–[C₅H₁₀F₃Si]* + Hf(NMe₂)₄ → O–Hf(NMe₂)₃* + [C₅H₁₀F₃Si]NMe₂, where the inhibitor's group is in square brackets", "vibrations": "calculated and estimated", "over_its_transition_state_from_the_bound_molecule": {"log10_prefactor_per_second_at_250_C": 6.8, "log10_rate_constant_per_second": {"r²SCAN+rVV10": [-9.9, -6.7, -4.5], "rev-vdW-DF2": [-9.1, -6.0, -4.0], "optB88-vdW": [-9.6, -6.5, -4.3], "HSE06-D3(BJ)": [-10.4, -7.1, -4.9], "ωB97M-V": [-9.7, -6.6, -4.4], "spread": [1.3, 1.1, 0.9]}}, "log10_rate_per_site_per_second_if_it_were_the_only_reaction": {"r²SCAN+rVV10": [-16.7, -15.1, -14.0], "rev-vdW-DF2": [-17.6, -15.8, -14.7], "optB88-vdW": [-13.4, -12.5, -11.8], "HSE06-D3(BJ)": [-16.7, -15.1, -14.0], "ωB97M-V": [-15.3, -14.0, -13.1], "spread": [4.2, 3.3, 2.9]}}]}}, "on_the_layer_with_one_molecule_missing": {"the_layer_alone": {"room_above_the_roomiest_site_Å": 5.5, "gap_eV": {"r²SCAN+rVV10": 4.29, "HSE06-D3(BJ)": 5.36}, "band_edges_from_the_vacuum_eV": {"r²SCAN+rVV10": {"highest_filled": -5.6, "lowest_empty": -1.31}, "HSE06-D3(BJ)": {"highest_filled": -6.3, "lowest_empty": -0.94}}, "dipole_e_Å": 0.51}, "binding": {"value": {"quantity": "adsorption energy of the whole precursor, which is negative where it binds", "eV": {"r²SCAN+rVV10": -1.36, "HSE06-D3(BJ)": -1.52, "optB88-vdW": -1.57, "rev-vdW-DF2": -1.08, "ωB97M-V": -1.41}, "agreement": "The slab's 5 methods with dispersion agree on the sign, and span 0.49 eV, or 36% of r²SCAN+rVV10's value."}, "held_by": "hydrogen bonding of its N to the face's H", "shortest_distances_Å": {"its N to the face's H": 1.73}, "height_of_its_Hf_above_the_undisturbed_layer's_highest_heavy_atom_Å": -1.6, "bader_charge_of_the_bound_molecule_e": 0.11}, "reactions": [{"sort": "exchange of its NMe₂ with the face's O–H", "equation": "O–H* + Hf(NMe₂)₄ → O–Hf(NMe₂)₃* + HNMe₂"}, {"sort": "a reaction in which the face's O–H bond parts", "equation": "Hf(NMe₂)₄ → HfC₈H₂₄N₄(H)*, with what it took from the face in brackets", "outcome": "DFT converged a saddle, which in the learned potential leads from the whole precursor to the products. On the way in between the inhibitors, the potential found no hump that lay above both its own top of the reaction and a level 1.1 eV under the gas.", "doubts": ["Some of these results are doubtful; see the notes after them."], "values": [{"quantity": "energy of the saddle, from the layer and the gas apart", "eV": {"r²SCAN+rVV10": -1.19, "HSE06-D3(BJ)": -1.32, "optB88-vdW": -1.43, "rev-vdW-DF2": -0.98, "ωB97M-V": -1.14}, "agreement": "The slab's 5 methods with dispersion agree on the sign, and span 0.45 eV, or 38% of r²SCAN+rVV10's value."}, {"quantity": "barrier, from the bound precursor to the saddle", "eV": {"r²SCAN+rVV10": 0.17, "HSE06-D3(BJ)": 0.21, "optB88-vdW": 0.15, "rev-vdW-DF2": 0.1, "ωB97M-V": 0.27}, "agreement": "The slab's 5 methods with dispersion span 0.17 eV, or 100% of r²SCAN+rVV10's value."}, {"quantity": "reaction energy with all the products on the surface, from the layer and the gas apart", "eV": {"r²SCAN+rVV10": -1.25, "HSE06-D3(BJ)": -1.41, "optB88-vdW": -1.53, "rev-vdW-DF2": -1.07, "ωB97M-V": -1.26}, "agreement": "The slab's 5 methods with dispersion agree on the sign, and span 0.46 eV, or 37% of r²SCAN+rVV10's value."}], "states": [{"state": "the reaction's top", "energy_eV": -1.19, "lengths_Å": {"N153–H95": 1.26, "O94–H95": 1.23}, "height_of_its_Hf_above_the_undisturbed_layer's_highest_heavy_atom_Å": -1.2, "bonded_neighbours_Å": {"O94": "H95 1.23, Hf84 2.05, Hf55 2.11", "H95": "O94 1.23, N153 1.26", "N153": "H95 1.26, C154 1.47, C152 1.47, Hf124 2.17"}, "bader_charges_e": {"O94": -1.31, "H95": 0.56, "N153": -1.24}, "gap_eV": {"r²SCAN+rVV10": 4.12, "HSE06-D3(BJ)": 4.72}, "dipole_e_Å": 1.02}, {"state": "the products on the surface", "energy_eV": -1.25, "lengths_Å": {"N153–H95": 1.08, "O94–H95": 1.52}, "height_of_its_Hf_above_the_undisturbed_layer's_highest_heavy_atom_Å": -1.3, "bonded_neighbours_Å": {"O94": "Hf55 2.03, Hf84 2.03", "H95": "N153 1.08", "N153": "H95 1.08, C154 1.48, C152 1.48, Hf124 2.24"}, "bader_charges_e": {"O94": -1.31, "H95": 0.52, "N153": -1.23}, "gap_eV": {"r²SCAN+rVV10": 3.91, "HSE06-D3(BJ)": 4.56}, "dipole_e_Å": 1.24}], "notes_on_the_results": {"doubts": ["Its product has a HfC₈H₂₅N₄ with no bond to the face or the layer. Whether that would stay wasn't calculated."]}}, {"sort": "an attack across the Si–O bond that anchors the inhibitor", "equation": "O–[C₅H₁₀F₃Si]* + Hf(NMe₂)₄ → O–Hf(NMe₂)₃* + [C₅H₁₀F₃Si]NMe₂"}], "not_searched": ["The clean face's reaction Hf(NMe₂)₄ → Hf(NMe₂)₃* + NMe₂* wasn't searched here."], "rates": {"celsius": [150, 250, 350], "gas_pressure_Pa": 10, "log10_collisions_with_a_site_per_second": [4.1, 4.1, 4.0], "the_whole_molecule": {"vibrations": "estimated", "entropy_of_adsorption_J_per_mol_K_at_250_C_and_1_bar": -215, "desorption": {"log10_prefactor_per_second_at_250_C": 19.1, "arrhenius_activation_energy_eV_at_250_C": {"r²SCAN+rVV10": 1.24, "rev-vdW-DF2": 0.97, "optB88-vdW": 1.46, "HSE06-D3(BJ)": 1.41, "ωB97M-V": 1.3}, "log10_rate_constant_per_second": {"r²SCAN+rVV10": [4.2, 7.1, 9.0], "rev-vdW-DF2": [7.6, 9.8, 11.3], "optB88-vdW": [1.7, 5.0, 7.3], "HSE06-D3(BJ)": [2.3, 5.5, 7.7], "ωB97M-V": [3.6, 6.6, 8.6], "spread": [5.9, 4.8, 4.0]}}, "log10_share_of_sites_taken_if_it_did_not_react": {"r²SCAN+rVV10": [-0.4, -3.0, -5.0], "rev-vdW-DF2": [-3.4, -5.7, -7.2], "optB88-vdW": [0.0, -1.0, -3.2], "HSE06-D3(BJ)": [0.0, -1.4, -3.6], "ωB97M-V": [-0.1, -2.5, -4.5], "spread": [3.4, 4.7, 4.0]}}, "reactions": [{"equation": "O–H* + Hf(NMe₂)₄ → O–Hf(NMe₂)₃* + HNMe₂"}, {"equation": "Hf(NMe₂)₄ → HfC₈H₂₄N₄(H)*, with what it took from the face in brackets", "note": "By r²SCAN+rVV10 at 150 °C its product mostly falls back, so its rate rests on the assumed further step, and would be higher if that is quicker.", "vibrations": "estimated", "over_its_transition_state_from_the_bound_molecule": {"log10_prefactor_per_second_at_250_C": 11.0, "log10_rate_constant_per_second": {"r²SCAN+rVV10": [9.6, 9.8, 10.0], "rev-vdW-DF2": [10.5, 10.6, 10.7], "optB88-vdW": [9.9, 10.1, 10.3], "HSE06-D3(BJ)": [9.2, 9.5, 9.7], "ωB97M-V": [8.4, 8.9, 9.2], "spread": [2.1, 1.7, 1.5]}}, "log10_rate_per_site_per_second_if_it_were_the_only_reaction": {"r²SCAN+rVV10": [-4.2, -6.5, -8.2], "rev-vdW-DF2": [-6.1, -8.2, -9.7], "optB88-vdW": [-3.0, -3.8, -5.9], "HSE06-D3(BJ)": [-3.8, -4.9, -6.9], "ωB97M-V": [-4.4, -6.4, -8.1], "spread": [3.1, 4.4, 3.8]}}, {"equation": "O–[C₅H₁₀F₃Si]* + Hf(NMe₂)₄ → O–Hf(NMe₂)₃* + [C₅H₁₀F₃Si]NMe₂, where the inhibitor's group is in square brackets", "vibrations": "estimated", "over_its_transition_state_from_the_bound_molecule": {"log10_prefactor_per_second_at_250_C": 8.2, "log10_rate_constant_per_second": {"r²SCAN+rVV10": [-8.2, -5.1, -2.9], "rev-vdW-DF2": [-6.0, -3.3, -1.4], "optB88-vdW": [-8.2, -5.0, -2.9], "HSE06-D3(BJ)": [-9.2, -5.9, -3.6], "ωB97M-V": [-8.1, -5.0, -2.8], "spread": [3.2, 2.6, 2.2]}}, "log10_rate_per_site_per_second_if_it_were_the_only_reaction": {"r²SCAN+rVV10": [-8.5, -8.1, -7.9], "rev-vdW-DF2": [-9.4, -9.0, -8.6], "optB88-vdW": [-8.2, -6.1, -6.1], "HSE06-D3(BJ)": [-9.2, -7.3, -7.2], "ωB97M-V": [-8.2, -7.5, -7.4], "spread": [1.2, 2.9, 2.5]}}]}}, "run_times": ["annealing of the layer with the learned potential PET-MAD and D3(BJ), 2 runs (123 to 141 atoms): 248 to 320 s each on 16 vCPUs (Intel Xeon).", "search for the precursor's poses on the layer with the learned potential PET-MAD and D3(BJ), 2 runs (160 to 178 atoms): 734 to 890 s each on 16 vCPUs (Intel Xeon).", "search for the precursor's reaction in the layer with the learned potential PET-MAD and D3(BJ), 6 runs (160 to 178 atoms): 2,131 to 4,089 s each on 16 vCPUs (AMD EPYC, Intel Xeon).", "r²SCAN+rVV10 relaxation of a molecule in the DFT code, with the learned potential PET-MAD choosing the steps, 3 runs (28 to 37 atoms): 50 to 141 s each on 16 vCPUs (AMD EPYC).", "r²SCAN+rVV10 single point of a molecule in the DFT code, with a search for lower electronic states, 3 runs (28 to 37 atoms): 33 to 99 s each on 16 vCPUs (AMD EPYC, Intel Xeon).", "r²SCAN+rVV10 relaxation, with the learned potential PET-MAD choosing the steps, 24 runs (123 to 178 atoms): 37 to 334 s each on 16 vCPUs (AMD EPYC, Intel Xeon).", "anneals by molecular dynamics, and relaxations with a learned potential, and not DFT, 10 runs (160 to 178 atoms): 49 to 145 s each on one shared H100.", "r²SCAN+rVV10 single point, with a search for lower electronic states, 21 runs (123 to 178 atoms): 103 to 570 s each on 16 vCPUs (AMD EPYC, Intel Xeon).", "r²SCAN+rVV10 search for a saddle in the DFT code, with the learned potential PET-MAD choosing the steps, 9 runs (160 to 178 atoms): 122 to 783 s each on 16 vCPUs (AMD EPYC, Intel Xeon).", "r²SCAN+rVV10 held relaxation, with the learned potential PET-MAD choosing the steps (178 atoms): 131 s on 16 vCPUs (AMD EPYC).", "r²SCAN+rVV10 relaxation of a molecule in the DFT code, with the learned potential PET-MAD choosing the steps (10 atoms): 38 s on 8 vCPUs (AMD EPYC).", "r²SCAN+rVV10 single point of a molecule in the DFT code, with a search for lower electronic states (10 atoms): 46 s on 8 vCPUs (Intel Xeon).", "rev-vdW-DF2 single point, with a search for lower electronic states, 2 runs (123 to 141 atoms): 62 to 145 s each on 16 vCPUs (AMD EPYC).", "optB88-vdW single point, with a search for lower electronic states, 2 runs (123 to 141 atoms): 85 to 121 s each on 16 vCPUs (AMD EPYC, Intel Xeon).", "HSE06-D3(BJ) single point, with a search for lower electronic states, 2 runs (123 to 141 atoms): 449 to 1,067 s each on 16 vCPUs (AMD EPYC, Intel Xeon).", "ωB97M-V single point, with a search for lower electronic states, 2 runs (123 to 141 atoms): 1,967 to 3,482 s each on 16 vCPUs (AMD EPYC, Intel Xeon).", "rev-vdW-DF2 single point of a molecule in the DFT code, with a search for lower electronic states, 3 runs (28 to 37 atoms): 28 to 59 s each on 16 vCPUs (AMD EPYC, Intel Xeon).", "optB88-vdW single point of a molecule in the DFT code, with a search for lower electronic states, 3 runs (28 to 37 atoms): 36 to 296 s each on 16 vCPUs (AMD EPYC, Intel Xeon).", "HSE06-D3(BJ) single point of a molecule in the DFT code, with a search for lower electronic states (37 atoms): 13 s on one H100.", "ωB97M-V single point of a molecule in the DFT code, with a search for lower electronic states (37 atoms): 27 s on one H100.", "rev-vdW-DF2 single point of a molecule in the DFT code, with a search for lower electronic states (10 atoms): 28 s on 8 vCPUs (Intel Xeon).", "optB88-vdW single point of a molecule in the DFT code, with a search for lower electronic states (10 atoms): 27 s on 8 vCPUs (Intel Xeon).", "HSE06-D3(BJ) single point of a molecule in the DFT code, with a search for lower electronic states (10 atoms): 36 s on 8 vCPUs (Intel Xeon).", "ωB97M-V single point of a molecule in the DFT code, with a search for lower electronic states (10 atoms): 141 s on 8 vCPUs (Intel Xeon).", "HSE06-D3(BJ) single point of a molecule in the DFT code, with a search for lower electronic states, 2 runs (28 atoms): 108 to 154 s each on 16 vCPUs (AMD EPYC, Intel Xeon).", "ωB97M-V single point of a molecule in the DFT code, with a search for lower electronic states, 2 runs (28 atoms): 172 to 331 s each on 16 vCPUs (AMD EPYC, Intel Xeon).", "rev-vdW-DF2 single points on 10 structures in the DFT code, with a search for lower electronic states (178 atoms): 855 s on 16 vCPUs (AMD EPYC).", "optB88-vdW single points on 10 structures in the DFT code, with a search for lower electronic states (178 atoms): 1,247 s on 16 vCPUs (AMD EPYC).", "HSE06-D3(BJ) single points on 10 structures in the DFT code, with a search for lower electronic states (178 atoms): 6,011 s on 16 vCPUs (AMD EPYC).", "a run of the DFT code that needed more memory (178 atoms): 15,586 s on 16 vCPUs (AMD EPYC).", "ωB97M-V single points on 10 structures in the DFT code, with a search for lower electronic states (178 atoms): 27,248 s on 32 vCPUs (Intel Xeon).", "r²SCAN+rVV10 force constants by finite differences in the DFT code, 10 runs (37 to 178 atoms): 631 to 3,097 s each on 16 vCPUs (AMD EPYC, Intel Xeon).", "rev-vdW-DF2 single points on 9 structures in the DFT code, with a search for lower electronic states (160 atoms): 941 s on 16 vCPUs (Intel Xeon).", "optB88-vdW single points on 9 structures in the DFT code, with a search for lower electronic states (160 atoms): 1,835 s on 16 vCPUs (Intel Xeon).", "HSE06-D3(BJ) single points on 9 structures in the DFT code, with a search for lower electronic states (160 atoms): 7,055 s on 16 vCPUs (Intel Xeon).", "ωB97M-V single points on 9 structures in the DFT code, with a search for lower electronic states (160 atoms): 32,071 s on 16 vCPUs (Intel Xeon)."]}